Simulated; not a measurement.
{"formula": "NiRh3", "space_group": "I4/mmm", "property": "optical response and colour of a metal", "method": {"name": "r²SCAN", "program": "dft", "known_error": "In our tests on 21 metals, its reflectance near 633 nm missed the measured one by 4 percentage points in the median, but by 19 to 28 in copper, TiN and AuAl₂, and in an earlier test by 38 in VN."}, "notes": ["The spectrum is that of independent particles, without local fields or spin–orbit coupling. The free electrons' damping isn't calculated, but taken as 0.1 eV. The transitions between bands are smeared by 0.1 eV, and their lifetimes, which would smooth peaks and dips, are left out.", "A reflectance is a flat surface's at normal incidence, and the colour is that of its mirror reflection in daylight. They and ε are means over polarisations. The film is free-standing and has that mean ε, and the sunlight is AM1.5G. The sphere is far smaller than the wavelength, and a value for a range is a mean over photon energy.", "These are the figures of the magnetic order that is given, and can change much with that order. The plasma energy and colour can be far off if the moments are false.", "The lowest plasmon is taken as the first energy at which ε₁ rises through zero with an ε₂ under 2, or under 5 if that zero is sharp. The strongest peak of energy loss can lie far higher. Over 8 eV ε₁ often grazes zero, so the plasmon can be many eV wide, and another zero could have counted. Its energy hasn't been tested against measurement.", "The remaining notes are on the crystal's structure and ground state.", "r²SCAN can give a metal moments that are too large, or that the real one lacks, and can choose the wrong order."], "values": {"unscreened_plasma_energy_of_free_electrons_eV": 6.38, "least_unscreened_plasma_energy_over_polarisations_eV": 5.63, "polarisation_of_plasmon_and_onset": "across c", "lowest_plasmon_eV": 8.91, "interband_onset_eV": null, "reflectance_percent": {"450 nm": 73, "550 nm": 80, "633 nm": 81, "650 nm": 81}, "permittivity_at_633_nm": {"ε1": -36, "ε2": 36}, "interband_ε2": {"0.5 eV": 171, "0.75 eV": 104, "1 eV": 79, "1.25 eV": 78, "1.5 eV": 58, "2 eV": 33, "3 eV": 16, "5 eV": 4.6}, "plasmonic_quality_−ε1/ε2_at_633_nm": 1.0, "colour_CIELAB": {"L*": 92, "a*": -1, "b*": 4, "C*": 4}, "sunlight_absorbed_by_an_opaque_piece_percent": 20, "daylight_through_a_10_nm_film_percent": 11, "width_of_hyperbolic_range_eV": 0.0, "absorption_of_a_small_sphere_in_water_um2_per_um3": {"400 to 700 nm": 7.3, "700 to 1350 nm": 1.7}, "mean_interband_ε2_from_800_to_2500_nm": 90}, "structure": {"cell": {"a": 3.737, "c": 7.485}, "sites": [["Ni", "2a", 0, 0, 0], ["Rh", "2b", 0, 0, 0.5], ["Rh", "4d", 0, 0.5, 0.25]], "relaxed_in": "r²SCAN", "starting_structure": "a calculated one from the Open Quantum Materials Database"}, "ground_state": {"method": "r²SCAN", "program": "dft", "energy_above_hull_meV_per_atom": 16, "magnetic_order": "ferromagnetic"}, "notes_on_the_results": {"notes": ["The free electrons' plasma energy is 6.38 eV (6.7 across c and 5.6 along c). The plasmon is given for light polarised across c, where the crystal conducts best. With the transitions between bands, the lowest plasmon lies at 8.91 eV, where that polarisation's ε₁ rises through zero and ε₂, with the free electrons' part, is 1.5.", "For light polarised across c, the ε₂ of the transitions between bands is already over 1 at 0.3 eV, the lowest energy that is looked at, so no onset is given. A clear window, in which it stays under 1 just above the plasmon, is looked for only where the plasmon lies under 5 eV.", "The absorption of a small sphere of it in water has no strong, clear peak between 0.5 and 5 eV, but rises to 96 μm² per μm³ by 5 eV. The sphere's plasmon needs ε₁ near −3.5 and a small ε₂."]}, "run_times": {"this_property": ["r²SCAN single point with independent-particle optics (4 atoms, 3,888 k-points, 972-point k-mesh for the optics, 74 bands, k·p interpolation between the k-points, spin-polarised): 93 s on 4 vCPUs (AMD EPYC)."]}}